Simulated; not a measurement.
{"formula": "Sc5In6", "space_group": "Immm", "property": "relaxed structure and formation energy", "method": {"name": "r²SCAN", "program": "dft", "known_error": "On alloys and other crystals with few anions or none in our tests, it missed measured formation enthalpies by 0.05 eV per atom and volumes by 1.5% on average. Its competing phases and elements may have used any of our builds. Put on one zero, their energies agreed within 0.13 meV per atom in nine of ten, but about one magnetic run in fifty ended in another state."}, "notes": ["A learned potential took the relaxation's first steps, and DFT finished it. No distortion of lower symmetry was looked for, except any that an order of spins or orbitals brings, so the crystal may be unstable against one.", "The hull is built from a list of measured and predicted phases of these elements, in the same method. Most of those were relaxed by a learned potential and then loosely by DFT, which in a few left the potential's cell as it was.", "In our tests the cohesive energies of 22 transition metals missed by 0.4 eV per atom on average, and a compound carries its elements' errors in proportion.", "The states at the Fermi level are averaged over about 0.1 eV.", "A label such as Sc1 counts that element's sites, in the structure's order.", "The formation energy is relative to hcp Sc (ferromagnetic in r²SCAN, unlike the real metal; the moments lower that metal by about 40 meV per Sc atom) and tetragonal In.", "Our list of phases has no other structure of this formula, so none was compared."], "caution": "Some of these results are doubtful; see the notes after them.", "structure": {"cell": {"a": 4.958, "b": 7.019, "c": 14.78}, "sites": [["Sc", "2a", 0, 0, 0], ["Sc", "4i", 0, 0, 0.3201], ["Sc", "4j", 0.5, 0, 0.158], ["In", "4h", 0, 0.214, 0.5], ["In", "8l", 0, 0.27, 0.1565]], "relaxed_in": "r²SCAN", "before_relaxation": {"source": "a calculated one from the Alexandria database", "space_group": "Immm", "cell": {"a": 4.964, "b": 7.045, "c": 14.852}, "sites": [["Sc", "2a", 0, 0, 0], ["Sc", "4i", 0, 0, 0.321], ["Sc", "4j", 0.5, 0, 0.1597], ["In", "4h", 0, 0.2163, 0.5], ["In", "8l", 0, 0.2687, 0.1561]]}}, "values": {"formation_energy_eV_per_atom": -0.465, "energy_above_hull_meV_per_atom": 67, "cohesive_energy_eV_per_atom": 3.6, "band_gap_eV": 0.0, "states_at_fermi_level_per_eV_per_atom": 0.61, "unenhanced_sommerfeld_coefficient_mJ_per_K2_per_mol_of_atoms": 1.43, "density_g_per_cm3": 5.9, "volume_Å3_per_atom": 23.38, "magnetic_order": "ferromagnetic", "kind_of_order_is_decided_in_this_method": false, "net_moment_μB_per_formula_unit": 1.23, "dimensions_of_bonding": 3, "is_polar": false, "nearest_neighbours_Å": {"Sc–In": 2.98, "In–In": 3.0}, "neighbours": {"Sc1": "8 In (4 at 2.99 and 4 at 3.19 Å) and 4 Sc at 3.41 Å [cuboctahedron]", "Sc2": "8 In (4 at 2.98, 2 at 3.05 and 2 at 3.07 Å) and 4 Sc (2 at 3.45 and 2 at 3.52 Å) [distorted anticuboctahedron]", "Sc3": "8 In (2 at 3.08, 4 at 3.12 and 2 at 3.18 Å) and 6 Sc (2 at 3.41, 2 at 3.45 and 2 at 3.52 Å)", "In1": "5 In (1 at 3.00 and 4 at 3.39 Å) and 6 Sc (2 at 3.05, 2 at 3.08 and 2 at 3.19 Å)", "In2": "7 Sc at 2.98 to 3.18 Å and 3 In (1 at 3.23 and 2 at 3.39 Å)"}, "lowest_mixture_of_other_formulas": [{"formula": "ScIn", "space_group": "P4/mmm", "share_of_atoms": 0.727, "formation_energy_eV_per_atom": -0.556, "structure_is_from": "the Materials Project"}, {"formula": "ScIn2", "space_group": "Cmmm", "share_of_atoms": 0.273, "formation_energy_eV_per_atom": -0.467, "structure_is_from": "the Materials Project"}], "energy_above_that_mixture_meV_per_atom": 67}, "notes_on_the_results": {"notes": ["Another state ties with parallel spins, which are shown by convention.", "The relaxed crystal is itself among the listed phases, one from Alexandria.", "The magnetic order is undecided, since the lowest states are too close to rank with confidence. DFT often gives a metal weak moments that the real one lacks, so this one's may not be real."]}, "run_times": {"relaxation_and_ground_state": ["The learned potential PET-MAD, first guess at the structure, which DFT may not use (11 atoms): 10 s on 4 vCPUs (Intel Xeon).", "r²SCAN single point, 15 runs: from 5 s (11 atoms, 135 k-points, light settings) to 7.9 min (22 atoms, 64 k-points, spin-polarised, light settings) on 4 vCPUs, summing to 28 min.", "r²SCAN single point, 2 runs (22 atoms, spin-polarised): 31 s (64 k-points, light settings) and 41 s (240 k-points) on 16 vCPUs (AMD EPYC).", "r²SCAN relaxation (11 atoms, 144 k-points, spin-polarised, 5 steps): 3.4 min on 4 vCPUs (AMD EPYC 7R43).", "r²SCAN relaxation (22 atoms, 72 k-points, spin-polarised, 5 steps): 48 s on 16 vCPUs (AMD EPYC).", "r²SCAN single point with band energies (11 atoms, 480 k-points, bands at 162 k-points, spin-polarised): 2.3 min on 4 vCPUs (Intel Xeon 6975P-C).", "Together these used 2.8 vCPU-hours."]}}